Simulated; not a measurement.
{"formula": "ScAg2Al", "space_group": "Fm-3m", "property": "surface energy and work function", "of": {"face": "(1 1 1)", "terminations": ["Sc, with Ag at 0.95 Å beneath it as cut", "Ag, with Al at 0.95 Å beneath it as cut"]}, "method": {"name": "r²SCAN on a slab", "program": "dft", "known_error": "In our r²SCAN tests, work functions were 0.2 eV too low on average and up to 0.7 (37 faces of 16 crystals), and five elements' mean surface energies within 21% of measurement; compounds' are untested."}, "notes": ["The surface stress is rough: in our test on one face of a metal, it went from 0.8 to 1.9 N/m with the mesh and the thickness.", "The cut breaks 21.5 Sc–Ag (2.84 Å), 16.1 Ag–Ag (3.28 Å), 16.1 Sc–Al (3.28 Å) and 10.7 Ag–Al (2.84 Å) bonds per nm², for the two new faces together.", "The slab's two sides differ, so its energy and stress are their means, and any pair of numbers is in the order of the terminations.", "The slab is bare and stoichiometric. A learned potential (PET-OMat) chose its cut and starting positions, from which r²SCAN relaxed it, with its middle held. A reconstruction may have been missed, and no other thickness was tried."], "structure": {"cell": {"a": 6.559}, "sites": [["Sc", "4a", 0, 0, 0], ["Ag", "8c", 0.25, 0.25, 0.25], ["Al", "4b", 0.5, 0.5, 0.5]], "relaxed_in": "r²SCAN", "starting_structure": "a measured one from the Crystallography Open Database", "slab": {"atoms": 16, "thickness_A": 15.1, "surface_cell": {"a": 4.64, "b": 4.64, "gamma": 120.0}}}, "values": {"mean_surface_energy_J_per_m2": 1.37, "work_function_eV": [2.88, 3.85], "mean_tensile_surface_stress_averaged_over_directions_N_per_m": 2.1, "outer_atoms_move_out_from_slab_middle_A": [{"Sc": -0.13}, {"Ag": -0.12}]}, "ground_state": {"method": "r²SCAN", "program": "dft", "energy_above_hull_meV_per_atom": 0, "magnetic_order": "none"}, "notes_on_the_results": {"notes": ["Another cut of this face gives 1.42 J/m², as the mean of its two sides."]}, "run_times": {"this_property": ["The learned potential PET-OMat, first guess at the structure, which DFT may not use (4 atoms): 7 s on 4 vCPUs (AMD EPYC).", "The learned potential PET-OMat, screening and relaxations of candidate slabs, 3 runs (at most 112 atoms): from 31 s (1 face) to 1.9 min (8 faces) on 16 vCPUs, summing to 3.0 min.", "r²SCAN relaxation in a fixed cell, 5 runs (cell with vacuum): from 17 s (16 atoms, 64 k-points, 4 steps) to 2.0 min (32 atoms, 40 k-points, 7 steps) on 16 vCPUs (AMD EPYC), summing to 4.0 min.", "r²SCAN single point, 6 runs: from 17 s (20 atoms, 144 k-points, cell with vacuum) to 1.7 min (32 atoms, 84 k-points, cell with vacuum) on 16 vCPUs (AMD EPYC), summing to 4.3 min.", "r²SCAN single point, 4 runs: from 33 s (4 atoms, 2,592 k-points) to 60 s (4 atoms, 3,024 k-points) on 4 vCPUs (AMD EPYC), summing to 3.0 min.", "Together these used 3.2 vCPU-hours.", "These runs were for 5 cuts of its faces together."]}}